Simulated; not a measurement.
{"formula": "ZnAlPS", "space_group": "R3m", "property": "vacancy", "of": {"defect": "Al vacancy", "charge": 0}, "method": {"name": "r²SCAN supercell, relaxed in a fixed cell", "program": "dft", "known_error": "In 25 pure metals the vacancy's energy was 0.3 eV from the measured one on average and up to 1.1 eV off, and five vacancies other than O's in compounds with a gap were 0.2 to 1.1 eV too low; no alloy or metallic compound was checked, and of magnetic compounds only two oxides, whose O vacancies were 0.3 and 0.9 eV too high."}, "notes": ["It is in a supercell of 64 atoms that repeats every 10.9 Å.", "In the compound the chemical potential of Al is at most its element's, and wherever it is lower, the vacancy costs less by as much.", "Only the neutral defect was calculated, though in a crystal with a gap a charged one may cost less.", "The remaining notes are on the crystal's structure and ground state.", "The gap in r²SCAN is typically 20 to 30% too narrow, by our tests."], "structure": {"cell": {"a": 3.847, "c": 18.768}, "sites": [["Zn", "3a", 0, 0, 0], ["Al", "3a", 0, 0, 0.4977], ["P", "3a", 0, 0, 0.1243], ["S", "3a", 0, 0, 0.6207]], "relaxed_in": "r²SCAN", "starting_structure": "a calculated one, made by putting other elements into a structure from the Materials Project or the Crystallography Open Database and relaxing it with the learned potential PET-OMat"}, "values": {"formation_energy_with_its_atom_put_in_its_element_eV": 5.43, "the_same_with_no_atom_moved_eV": 5.68, "element_as": "fcc Al (space group Fm-3m)", "change_of_net_moment_muB": 1.0}, "ground_state": {"method": "r²SCAN", "program": "dft", "energy_above_hull_meV_per_atom": 0, "magnetic_order": "none"}, "notes_on_the_results": {"notes": ["Relaxing moves the nearest atoms: 1 S by 0.18 Å inwards; 3 P by 0.12 Å outwards.", "Some of its spins oppose each other, with up to 0.4 μB on one atom. The crystal's gap in r²SCAN is 2.56 eV, and the vacancy leaves 3.0 empty states in it, about 1.0 eV above the valence band (from 0.7 to 1.3 eV in this cell).", "A learned potential (PET-OMat) gave DFT its first guess, and found no other low minimum by pushing the atoms around this vacancy. Two further starting structures for DFT had a new bond between two of the vacancy's anions. Those gave no clearly lower form. Also relaxed: the same site from a starting structure with bonded anions, 0.50 eV higher (its largest move is S's 1.12 Å, its shortest new contact is P–S at 2.23 Å and its highest filled level lies about 0.4 eV above the valence band)."]}, "run_times": {"this_property": ["The learned potential PET-OMat, relaxations of a supercell with a vacancy (63 atoms, 1 defect position): 32 s on 16 vCPUs (AMD EPYC).", "r²SCAN relaxation in a fixed cell, 9 runs (4 k-points): from 15 s (63 atoms, 5 steps) to 34 s (63 atoms, spin-polarised, 6 steps) on 16 vCPUs (AMD EPYC), summing to 3.6 min.", "r²SCAN single point, 4 runs: from 6 s (4 atoms, 64 k-points) to 52 s (63 atoms, 4 k-points, spin-polarised) on 4 vCPUs (AMD EPYC), summing to 1.8 min.", "r²SCAN single point, 10 runs (63 atoms, spin-polarised): from 17 s (4 k-points) to 69 s (3×3×3 k-mesh) on 16 vCPUs (AMD EPYC), summing to 4.2 min.", "Together these used 2.4 vCPU-hours.", "Its runs, timed or not, include those on the perfect crystal, but not any shared ones behind its element's energy."]}}